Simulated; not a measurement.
{"formula": "RbKTl2I8", "space_group": "I-4", "property": "relaxed structure and formation energy", "method": {"name": "r²SCAN+rVV10", "program": "dft"}, "notes": ["A learned potential took the relaxation's first steps, and DFT finished it. No distortion of lower symmetry was looked for, except any that an order of spins or orbitals brings, so the crystal may be unstable against one.", "The values with spin–orbit coupling rest on a further run, with no atom moved. All the others leave it out.", "The hull is built from a list of measured and predicted phases of these elements, in the same method. Most of those were relaxed by a learned potential and then loosely by DFT, which in a few left the potential's cell as it was.", "Without spin–orbit coupling, which lowers free atoms of Tl, Pb, Bi and Po, the cohesive energy is too high.", "A label such as Tl1 counts that element's sites, in the structure's order.", "The formation energy is relative to bcc Rb, bcc K, hcp Tl and solid I₂.", "Our list of phases has no other structure of this formula, so none was compared.", "The gap of a halide in r²SCAN+rVV10 is typically 25 to 35% too narrow, by our tests.", "With spin–orbit coupling a gap in r²SCAN+rVV10 is usually too narrow, so it needn't be nearer the real one than the gap without."], "structure": {"cell": {"a": 7.806, "c": 17.666}, "sites": [["Rb", "2a", 0, 0, 0], ["K", "2c", 0, 0.5, 0.25], ["Tl", "2b", 0, 0, 0.5], ["Tl", "2d", 0, 0.5, 0.75], ["I", "8g", 0.1653, 0.2499, 0.4113], ["I", "8g", 0.1703, 0.7523, 0.8355]], "relaxed_in": "r²SCAN+rVV10", "before_relaxation": {"source": "a calculated one from the Alexandria database", "space_group": "I-4", "cell": {"a": 7.956, "c": 18.899}, "sites": [["Rb", "2a", 0, 0, 0], ["K", "2c", 0, 0.5, 0.25], ["Tl", "2b", 0, 0, 0.5], ["Tl", "2d", 0, 0.5, 0.75], ["I", "8g", 0.1575, 0.2505, 0.4152], ["I", "8g", 0.1639, 0.7518, 0.8321]]}}, "values": {"formation_energy_eV_per_atom": -0.785, "energy_above_hull_meV_per_atom": 47, "cohesive_energy_eV_per_atom": 2.29, "band_gap_eV": 1.34, "gap_is_direct": false, "least_direct_gap_eV": 1.41, "density_g_per_cm3": 4.78, "volume_Å3_per_atom": 44.86, "magnetic_order": "none", "formation_energy_with_spin_orbit_eV_per_atom": -0.778, "band_gap_with_spin_orbit_eV": 1.16, "least_direct_gap_with_spin_orbit_eV": 1.23, "dimensions_of_bonding": 3, "is_polar": false, "nearest_neighbours_Å": {"Tl–I": 2.81, "K–I": 3.56, "Rb–I": 3.62}, "neighbours": {"Rb": "8 I (4 at 3.62 and 4 at 3.74 Å) [RbI₈ triangular dodecahedron]", "K": "8 I (4 at 3.56 and 4 at 3.69 Å) [KI₈ triangular dodecahedron]", "Tl1": "4 I at 2.81 Å [TlI₄ tetrahedron]", "Tl2": "4 I at 2.82 Å [TlI₄ tetrahedron, angles 107 to 115°]", "I1": "1 Tl at 2.81 Å, 1 Rb at 3.62 Å and 1 K at 3.69 Å", "I2": "1 Tl at 2.82 Å, 1 K at 3.56 Å and 1 Rb at 3.74 Å"}, "lowest_mixture_of_other_formulas": [{"formula": "RbI3", "space_group": "Pnma", "share_of_atoms": 0.333, "formation_energy_eV_per_atom": -0.905, "structure_is_from": "the Materials Project"}, {"formula": "TlI3", "space_group": "Pnma", "share_of_atoms": 0.333, "formation_energy_eV_per_atom": -0.383, "structure_is_from": "the Materials Project"}, {"formula": "KI", "space_group": "Fm-3m", "share_of_atoms": 0.167, "formation_energy_eV_per_atom": -1.693, "structure_is_from": "the Materials Project"}, {"formula": "TlI", "space_group": "Cmcm", "share_of_atoms": 0.167, "formation_energy_eV_per_atom": -0.724, "structure_is_from": "the Materials Project"}], "energy_above_that_mixture_meV_per_atom": 47}, "notes_on_the_results": {"notes": ["No moments survive from a start with parallel spins.", "The band gap is indirect, from Γ to a point near k = (0.57, 0.17, 0). The least direct gap lies at Γ. Here k is in the reciprocal axes of the conventional cell."], "on_the_method": {"known_error": "On compounds with a large volume per atom in our tests, it missed measured formation enthalpies by 0.06 eV per atom and volumes by 1.7% on average. Its competing phases and elements may have used any of our builds. Put on one zero, their energies agreed within 0.13 meV per atom in nine of ten, but about one magnetic run in fifty ended in another state."}}, "run_times": {"relaxation_and_ground_state": ["The learned potential PET-MAD, first guess at the structure, which DFT may not use (12 atoms): 13 s on 4 vCPUs (AMD EPYC).", "r²SCAN+rVV10 single point, 2 runs (12 atoms, 16 k-points): 6 s and 11 s (spin-polarised) on 4 vCPUs (AMD EPYC).", "r²SCAN+rVV10 relaxation (12 atoms, 16 k-points, 7 steps): 15 s on 4 vCPUs (AMD EPYC).", "r²SCAN+rVV10 relaxation (12 atoms, 75 k-points, 2 steps): 8 s on 16 vCPUs (AMD EPYC).", "r²SCAN+rVV10 single point with band energies, 2 runs (12 atoms, 16 k-points): 8 s (bands at 27 k-points) and 15 s (bands at 25 k-points) on 16 vCPUs.", "r²SCAN+rVV10 single point with band energies (12 atoms, 16 k-points, bands at 15 k-points): 13 s on 4 vCPUs (AMD EPYC).", "r²SCAN+rVV10+SOC single point with band energies, 2 runs (12 atoms, 16 k-points): 13 s (bands at 8 k-points) and 29 s (with a search for the band edges over many further k-points) on 16 vCPUs (AMD EPYC).", "Together these used 23 vCPU-minutes."]}}